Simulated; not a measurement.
{"formula": "Pt2Ge", "space_group": "P-62m", "property": "lattice thermal conductivity", "of": {"temperature_K": 300}, "method": {"name": "harmonic phonons by finite displacements in r²SCAN", "program": "Our DFT code for the forces and phonopy 4.13 for the interpolation, with our own scripts for the force constants and sums", "known_error": "In our tests of r²SCAN, 11 of 136 crystals with a measured structure had an imaginary mode, and in 7 crystals whose lowest mode was at 20i to 73i cm⁻¹, VASP's lay within 9 cm⁻¹ of it."}, "notes": ["The electrons are smeared by 0.15 eV, which weakens any anomaly that comes from the Fermi surface.", "In a metal an imaginary mode can depend on the functional: in our test on a compound without moments, one of about 70i cm⁻¹ in r²SCAN was a real 75 in PBEsol.", "The k-points can move a metal's low modes far: in our tests a denser mesh raised one by half in one metal, and made a large imaginary one real in another.", "The values leave out spin–orbit coupling.", "The remaining notes are on the crystal's structure and ground state.", "A real form can lie above another if it is made at high pressure or temperature. DFT can also misrank two forms, as r²SCAN puts rutile above anatase, and hcp Co above bcc."], "structure": {"cell": {"a": 6.724, "c": 3.558}, "sites": [["Pt", "3f", 0.3782, 0, 0], ["Pt", "3g", 0.7171, 0, 0.5], ["Ge", "1a", 0, 0, 0], ["Ge", "2d", "1/3", "2/3", 0.5]], "relaxed_in": "r²SCAN", "starting_structure": "a calculated one from the Materials Project"}, "values": {"conductivity_W_per_m_K": null}, "ground_state": {"method": "r²SCAN", "program": "our DFT code", "energy_above_hull_meV_per_atom": 69, "magnetic_order": "none"}, "notes_on_the_results": {"notes": ["No conductivity was calculated, since the Boltzmann equation needs every phonon to be real.", "There are imaginary modes at 2 of the 4 wavevectors that were calculated. The lowest calculated mode is 25i cm⁻¹ at Γ. It has 88% of its kinetic energy on Ge and 12% on Pt, and moves the atoms mostly along c. Ge moves furthest. So the crystal, as calculated, would probably distort at 0 K, unless zero-point motion prevents it. Heat can make such a structure stable, which harmonic phonons can't show.", "The remaining notes are on the crystal's structure and ground state.", "The crystal lies 69 meV per atom above another structure of this formula, one built by analogy with a form of Pt₂Si, in space group I4/mmm."]}, "run_times": {"this_property": ["Our DFT code, r²SCAN single point, 2 runs (9 atoms): 33 s (576 k-points) and 57 s (1,600 k-points) on 4 vCPUs (Intel Xeon).", "Our DFT code, r²SCAN single point, 45 runs: from 19 s (9 atoms, 576 k-points) to 2.8 min (18 atoms, 800 k-points) on 16 vCPUs, summing to 52 min.", "phonopy, phonon spectrum and thermal properties from given force constants (9 atoms): 2 s on 4 vCPUs (AMD EPYC).", "phonopy, phonon density of states from given force constants (9 atoms): 2 s on 4 vCPUs (AMD EPYC).", "Together these used 14 vCPU-hours."]}}